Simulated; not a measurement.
{"formula": "Ti2RhGe2", "space_group": "C2/m", "property": "relaxed structure and formation energy", "method": {"name": "r²SCAN", "program": "dft", "known_error": "On alloys and other crystals with few anions or none in our tests, it missed measured formation enthalpies by 0.05 eV per atom and volumes by 1.5% on average. Its competing phases and elements may have used any of our builds. Put on one zero, their energies agreed within 0.13 meV per atom in nine of ten, but about one magnetic run in fifty ended in another state."}, "notes": ["A learned potential took the relaxation's first steps, and DFT finished it. No distortion of lower symmetry was looked for, except any that an order of spins or orbitals brings, so the crystal may be unstable against one.", "The hull is built from a list of measured and predicted phases of these elements, in the same method. Most of those were relaxed by a learned potential and then loosely by DFT, which in a few left the potential's cell as it was.", "In our tests the cohesive energies of 22 transition metals missed by 0.4 eV per atom on average, and a compound carries its elements' errors in proportion.", "The states at the Fermi level are averaged over about 0.1 eV.", "A label such as Ti1 counts that element's sites, in the structure's order.", "The formation energy is relative to ω-Ti (lower in r²SCAN than its usual form), fcc Rh and diamond Ge.", "Our list of phases has no other structure of this formula, so none was compared."], "values": {"formation_energy_eV_per_atom": -0.671, "energy_above_hull_meV_per_atom": 95, "cohesive_energy_eV_per_atom": 5.18, "band_gap_eV": 0.0, "states_at_fermi_level_per_eV_per_atom": 0.69, "unenhanced_sommerfeld_coefficient_mJ_per_K2_per_mol_of_atoms": 1.62, "density_g_per_cm3": 7.25, "volume_Å3_per_atom": 15.75, "magnetic_order": "none", "dimensions_of_bonding": 3, "is_polar": false, "nearest_neighbours_Å": {"Rh–Ge": 2.37, "Ti–Ge": 2.61}, "neighbours": {"Ti1": "6 Ge (2 at 2.65, 2 at 2.71 and 2 at 2.89 Å), 4 Rh (2 at 2.78, 1 at 2.94 and 1 at 3.01 Å) and 5 Ti at 3.18 to 3.51 Å [1 more Ge at 3.29 Å]", "Ti2": "6 Ge at 2.61 to 2.96 Å, 2 Rh at 3.01 Å and 7 Ti at 3.11 to 3.51 Å", "Rh": "4 Ge (2 at 2.37, 1 at 2.47 and 1 at 2.48 Å), 6 Ti (2 at 2.78, 1 at 2.94 and 3 at 3.01 Å) and 2 Rh at 2.99 Å", "Ge1": "3 Rh (2 at 2.37 and 1 at 2.47 Å), 1 Ge at 2.43 Å and 5 Ti (1 at 2.61, 2 at 2.71 and 2 at 2.89 Å)", "Ge2": "1 Rh at 2.48 Å, 1 Ge at 2.57 Å and 7 Ti at 2.65 to 2.96 Å"}, "lowest_mixture_of_other_formulas": [{"formula": "TiRhGe", "space_group": "Ima2", "share_of_atoms": 0.6, "formation_energy_eV_per_atom": -0.833, "structure_is_from": "the Materials Project"}, {"formula": "Ti5Ge4", "space_group": "Pnma", "share_of_atoms": 0.36, "formation_energy_eV_per_atom": -0.737, "structure_is_from": "the Materials Project"}, {"formula": "Ge", "share_of_atoms": 0.04}], "energy_above_that_mixture_meV_per_atom": 95}, "structure": {"cell": {"a": 9.88, "b": 3.928, "c": 9.137, "beta": 117.36}, "sites": [["Ti", "4i", 0.0009, 0, 0.3266], ["Ti", "4i", 0.177, 0, 0.0983], ["Rh", "4i", 0.2865, 0, 0.6362], ["Ge", "4i", 0.3629, 0, 0.4143], ["Ge", "4i", 0.4615, 0, 0.1165]], "relaxed_in": "r²SCAN", "before_relaxation": {"source": "a calculated one from the Alexandria database", "space_group": "C2/m", "cell": {"a": 9.913, "b": 3.974, "c": 9.15, "beta": 117.13}, "sites": [["Ti", "4i", 0.0013, 0, 0.3265], ["Ti", "4i", 0.1748, 0, 0.0973], ["Rh", "4i", 0.2862, 0, 0.6371], ["Ge", "4i", 0.3627, 0, 0.4125], ["Ge", "4i", 0.4597, 0, 0.1165]]}}, "notes_on_the_results": {"notes": ["No lower state came from starting with parallel or opposed spins."]}, "run_times": {"relaxation_and_ground_state": ["The learned potential PET-MAD, first guess at the structure, which DFT may not use (10 atoms): 10 s on 4 vCPUs (Intel Xeon).", "r²SCAN single point, 4 runs (10 atoms): from 16 s (240 k-points, light settings) to 24 s (72 k-points, spin-polarised) on 4 vCPUs (Intel Xeon), summing to 77 s.", "r²SCAN single point, 9 runs: from 11 s (10 atoms, 240 k-points, spin-polarised, light settings) to 51 s (20 atoms, 120 k-points, spin-polarised, light settings) on 16 vCPUs (Intel Xeon), summing to 3.5 min.", "r²SCAN relaxation (10 atoms, 288 k-points, 8 steps): 29 s on 16 vCPUs (Intel Xeon).", "r²SCAN single point with band energies (10 atoms, 300 k-points, bands at 432 k-points): 20 s on 16 vCPUs (Intel Xeon).", "Together these used 75 vCPU-minutes."]}}